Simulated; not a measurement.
{"formula": "K2LiBaBr5", "space_group": "Cmc2_1", "property": "band gap", "method": {"name": "HSE06, without phonons or spin–orbit coupling, but for the values that name the coupling", "program": "dft"}, "caution": "The crystal's structure or ground state is in some doubt; see the notes after the results.", "values": {"band_gap_eV": 5.46, "gap_type": "direct", "valence_top_at": "Γ", "conduction_bottom_at": "Γ", "least_direct_gap_eV": 5.46, "band_gap_with_spin_orbit_eV": 5.36}, "structure": {"cell": {"a": 4.734, "b": 18.61, "c": 12.656}, "sites": [["K", "4a", 0, 0.1512, 0], ["K", "4a", 0, 0.1894, 0.3044], ["Li", "4a", 0, 0.5, 0.3978], ["Ba", "4a", 0, 0.0972, 0.6325], ["Br", "4a", 0, -0.0182, 0.8455], ["Br", "4a", 0, 0.3401, 0.9724], ["Br", "4a", 0, 0.363, 0.3132], ["Br", "4a", 0, 0.2724, 0.6438], ["Br", "4a", 0, 0.527, 1.0931]], "relaxed_in": "r²SCAN+rVV10", "starting_structure": "a calculated one from the Alexandria database"}, "ground_state": {"method": "r²SCAN+rVV10", "program": "dft", "energy_above_hull_meV_per_atom": 18, "band_gap_eV": 4.87, "magnetic_order": "none"}, "notes_on_the_results": {"notes": ["The gap with spin–orbit coupling is HSE06's, less the 0.10 eV that the coupling takes from the gap in r²SCAN on this structure.", "The remaining notes are on the crystal's structure and ground state.", "The crystal's relaxation moved far from the starting structure."], "on_the_method": {"known_error": "In our tests on ten ionic halides to which it gave 4 to 6 eV, HSE06 was 1.1 to 2.6 eV narrower than the measured band gap."}}, "run_times": {"this_property": ["HSE06 single point with band energies (18 atoms, 10 k-points, bands at 4 k-points): 21 s on 16 vCPUs (Intel Xeon).", "r²SCAN single point, 2 runs (18 atoms): 27 s (20 k-points) and 46 s (80 k-points) on 4 vCPUs (Intel Xeon).", "r²SCAN single point with band energies (18 atoms, 20 k-points, bands at 48 k-points): 21 s on 16 vCPUs (Intel Xeon).", "r²SCAN single point with band energies (18 atoms, 20 k-points, bands at 8 k-points): 31 s on 4 vCPUs (Intel Xeon).", "r²SCAN+SOC single point with band energies (18 atoms, 20 k-points, with a search for the band edges over many further k-points): 2.0 min on 16 vCPUs (Intel Xeon).", "Together these used 50 vCPU-minutes.", "Of these, the runs added for a study of the band edges with spin–orbit coupling (methods run: r²SCAN, r²SCAN+SOC) used 45 vCPU-minutes.", "A calculation may also rest on runs that weren't added for it."]}}